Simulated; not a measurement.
{"formula": "AgCoCr4Se8", "space_group": "F-43m", "property": "magnetic ground state among collinear orders", "method": {"name": "r²SCAN", "program": "dft", "known_error": "On metals of V to Ni other than oxides and halides in our tests, it told rightly whether a magnet has a net moment or is an antiferromagnet in 82 of 96, made strong magnets' net moments 14% too large on average, and gave moments to 13 of 22 that have no magnetic order. Its competing phases and elements may have used one too. Put on one zero, their energies agreed within 0.13 meV per atom in nine of ten, but about one magnetic run in fifty ended in another state."}, "notes": ["The moments are spins alone, and a site's is that within a sphere whose radius is about 0.4 of its atom's shortest bond.", "A label such as Se1 counts that element's sites, in the structure's order.", "The polarisation is averaged over about 0.1 eV.", "Moments that are too large can reverse the polarisation's sign, as they do in iron.", "In our tests r²SCAN made most magnetic metals' net moments too large, a few by over half. A weak moment can be several times too large, and even a large one may not be real.", "Without a U, r²SCAN can turn an insulating sulfide or selenide with moments into a metal, as r²SCAN did GaV₄S₈ in our tests, though most such metals had no gap in HSE06 either."], "caution": "Some of these results are doubtful; see the notes after them.", "values": {"magnetic_order": "ferrimagnetic", "kind_of_order_is_decided_in_this_method": true, "net_moment_μB_per_formula_unit": 8.78, "magnetisation_T": 0.35, "site_moments_μB": {"Ag": -0.04, "Co": -2.34, "Cr": 2.87, "Se1": -0.12, "Se2": -0.14}, "spin_polarisation_at_fermi_level_percent": 52, "list_of_orders": [{"order": "the ground state's order (spins opposed in none of the Cr–Cr pairs at 3.71 Å, none at 3.78 Å and all of the Co–Cr pairs at 4.39 Å)", "energy_meV_per_magnetic_atom": -5.7}, {"order": "parallel spins", "energy_meV_per_magnetic_atom": 0}, {"order": "spins opposed in none of the Cr–Cr pairs at 3.71 Å, 2/3 at 3.78 Å and 2/3 of the Co–Cr pairs at 4.39 Å", "energy_meV_per_magnetic_atom": 10.8}]}, "structure": {"cell": {"a": 10.556}, "sites": [["Ag", "4a", 0, 0, 0], ["Co", "4c", 0.25, 0.25, 0.25], ["Cr", "16e", 0.6254, 0.6254, 0.6254], ["Se", "16e", 0.3821, 0.3821, 0.3821], ["Se", "16e", 0.8617, 0.8617, 0.8617]], "relaxed_in": "r²SCAN", "starting_structure": "a calculated one, made by putting other elements into a structure from the Materials Project or the Crystallography Open Database and relaxing it with the learned potential PET-OMat"}, "ground_state": {"method": "r²SCAN", "program": "dft", "energy_above_hull_meV_per_atom": 7}, "notes_on_the_results": {"notes": ["By their coarse meshes of k-points, the list's energies can be several meV off.", "Spins are parallel out to 3.74 Å, and opposed in all of the Co–Cr pairs at 4.38 Å.", "This is the lowest state found from 11 collinear starts. The list's distances and energies, per Co or Cr atom, are from rougher runs with fewer k-points, on the structure relaxed from parallel spins. With the two compared states relaxed and with the full k-points, this state lies 7.6 meV per Co or Cr atom below parallel spins. The list leaves out further states, from +21 up.", "The Co ions lie on a symmetry axis and, by a rough count from the net moment, may have their d level partly filled, and no run started from a Jahn–Teller distortion that alternates from ion to ion. So r²SCAN could have missed a gap that needs such a distortion, or an order of the orbitals or charges.", "The ground state's Fermi level lies about 0.4 eV below a gap of about 0.4 eV, with 1 hole between them for every 14 atoms. It isn't a half-metal: the majority spin has a gap of 0.59 eV, but the Fermi level lies 0.18 eV below it."]}}